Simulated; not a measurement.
{"formula": "ZrNi", "space_group": "Cmcm", "property": "relaxed structure and ground state", "method": {"name": "LAK", "program": "VASP 6.6.1", "in_general": "The crystal is relaxed with density functional theory in VASP, a plane-wave PAW code, using LAK, a meta-GGA functional, with spin. DFT starts from a learned potential's guess (PET-MAD or PET-OMat) where that lies near the starting structure, and from the starting structure too where the guess goes far. A few collinear magnetic orders are tried wherever a moment survives, and the relaxation keeps the starting symmetry unless such an order lowers it. All this is at 0 K, for perfectly ordered crystals, without zero-point energy, spin–orbit coupling, a Hubbard U or long-range dispersion forces. VASP gives the energies, forces and stresses, and our own optimiser moves the atoms and the cell, with the stress corrected for the finite cutoff."}, "values": {"volume_Å3_per_atom": 17.35, "density_g_per_cm3": 7.17, "formation_energy_eV_per_atom": -0.369, "band_gap_eV": 0.0, "magnetic_order": "none"}, "structure": {"cell": {"a": 3.298, "b": 10.214, "c": 4.121}, "sites": [["Zr", "4c", 0, 0.1385, 0.25], ["Ni", "4c", 0, 0.4177, 0.25]], "relaxed_in": "LAK", "starting_structure": "a measured one from the Crystallography Open Database", "before_relaxation": {"space_group": "Cmcm", "cell": {"a": 3.268, "b": 9.937, "c": 4.101}, "sites": [["Zr", "4c", 0, 0.1391, 0.25], ["Ni", "4c", 0, 0.4183, 0.25]]}}, "measured": ["Measured at an unlisted temperature: a = 3.268 Å, b = 9.937 Å and c = 4.101 Å (Kirkpatrick et al., Acta Crystallographica 15, 252, 1962; COD 2310219). The relaxed volume is 4.2% larger. In the measured cell, the relaxed fractional coordinates put every atom within 0.01 Å of its measured place."], "notes_on_the_results": {"notes": ["Relaxed ZrNi: space group Cmcm, 4 atoms in the primitive cell, 17.35 Å³ per atom, 7.17 g/cm³", "Neighbours: Zr has 7 Ni (4 at 2.70, 2 at 2.79 and 1 at 2.85 Å) and 8 Zr (2 at 3.30, 4 at 3.49 and 2 at 3.50 Å). Ni has 2 Ni at 2.66 Å and 7 Zr (4 at 2.70, 2 at 2.79 and 1 at 2.85 Å).", "Formation energy: −0.369 eV per atom, from hcp Zr (space group P6_3/mmc) and ferromagnetic fcc Ni (space group Fm-3m).", "Magnetism: no moments. No lower state came from starting with parallel spins.", "Band gap (LAK): none, so it is a metal. The density of states at the Fermi level, averaged over about 0.1 eV, is 0.52 per eV per atom."]}, "run_times": {"this_calculation": ["VASP, LAK single point, 3 runs (4 atoms, light settings): from 90 s (320 k-points) to 3.6 min (320 k-points, spin-polarised) on 4 vCPUs (AMD EPYC), summing to 7.0 min.", "The learned potential PET-OMat, finite-difference Hessian to precondition DFT's relaxation, 2 runs (4 atoms): 11 to 12 s each on 4 vCPUs (Intel Xeon).", "VASP, LAK relaxation (4 atoms, 270 k-points, 5 steps): 7.6 min on 4 vCPUs (AMD EPYC).", "VASP, LAK relaxation (4 atoms, 1,600 k-points, 4 steps): 9.0 min on 16 vCPUs (AMD EPYC).", "VASP, LAK single point with band energies (4 atoms, 648 k-points, bands at 261 k-points): 2.9 min on 16 vCPUs (Intel Xeon).", "Together these used 4.2 vCPU-hours."]}}